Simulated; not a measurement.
{"formula": "SiC", "space_group": "P3m1", "property": "relaxed structure and formation energy", "method": {"name": "r²SCAN", "program": "our DFT code", "known_error": "On alloys and other crystals with few anions or none in our tests, it missed measured formation enthalpies by 0.05 eV per atom and volumes by 1.5% on average. Its competing phases and elements may have used one too. Put on one zero, their energies agreed within 0.13 meV per atom in nine of ten, but about one magnetic run in fifty ended in another state."}, "notes": ["A learned potential took the relaxation's first steps, and DFT finished it. No distortion of lower symmetry was looked for, except any that an order of spins or orbitals brings, so the crystal may be unstable against one.", "The hull is built from a list of measured and predicted phases of these elements, in the same method. Most of those were relaxed by a learned potential and then loosely by DFT, which in a few left the potential's cell as it was.", "A label such as Si1 counts that element's sites, in the structure's order.", "The formation energy is relative to diamond Si and graphite.", "The list of phases keeps few compounds that are far from stable, so others may well be bound, and the lowest mixture would then be lower.", "The gap in r²SCAN is typically 20 to 30% too narrow, by our tests."], "caution": "Some of these results are doubtful; see the notes after them.", "structure": {"cell": {"a": 3.078, "c": 67.986}, "sites": [["Si", "1a", 0, 0, 0], ["Si", "1a", 0, 0, 0.0741], ["Si", "1a", 0, 0, 0.1482], ["Si", "1a", 0, 0, 0.2963], ["Si", "1a", 0, 0, 0.3704], ["Si", "1a", 0, 0, 0.5185], ["Si", "1a", 0, 0, 0.5926], ["Si", "1a", 0, 0, 0.7408], ["Si", "1a", 0, 0, 0.8519], ["Si", "1b", "1/3", "2/3", 0.0371], ["Si", "1b", "1/3", "2/3", 0.1852], ["Si", "1b", "1/3", "2/3", 0.2593], ["Si", "1b", "1/3", "2/3", 0.4074], ["Si", "1b", "1/3", "2/3", 0.4815], ["Si", "1b", "1/3", "2/3", 0.6296], ["Si", "1b", "1/3", "2/3", 0.7037], ["Si", "1b", "1/3", "2/3", 0.7778], ["Si", "1b", "1/3", "2/3", 0.926], ["Si", "1c", "2/3", "1/3", 0.1111], ["Si", "1c", "2/3", "1/3", 0.2222], ["Si", "1c", "2/3", "1/3", 0.3333], ["Si", "1c", "2/3", "1/3", 0.4445], ["Si", "1c", "2/3", "1/3", 0.5556], ["Si", "1c", "2/3", "1/3", 0.6667], ["Si", "1c", "2/3", "1/3", 0.8148], ["Si", "1c", "2/3", "1/3", 0.8889], ["Si", "1c", "2/3", "1/3", 0.963], ["C", "1a", 0, 0, 0.0278], ["C", "1a", 0, 0, 0.1019], ["C", "1a", 0, 0, 0.176], ["C", "1a", 0, 0, 0.3241], ["C", "1a", 0, 0, 0.3982], ["C", "1a", 0, 0, 0.5463], ["C", "1a", 0, 0, 0.6204], ["C", "1a", 0, 0, 0.7686], ["C", "1a", 0, 0, 0.8797], ["C", "1b", "1/3", "2/3", 0.0649], ["C", "1b", "1/3", "2/3", 0.213], ["C", "1b", "1/3", "2/3", 0.2871], ["C", "1b", "1/3", "2/3", 0.4352], ["C", "1b", "1/3", "2/3", 0.5093], ["C", "1b", "1/3", "2/3", 0.6574], ["C", "1b", "1/3", "2/3", 0.7315], ["C", "1b", "1/3", "2/3", 0.8056], ["C", "1b", "1/3", "2/3", 0.9538], ["C", "1c", "2/3", "1/3", 0.139], ["C", "1c", "2/3", "1/3", 0.2501], ["C", "1c", "2/3", "1/3", 0.3612], ["C", "1c", "2/3", "1/3", 0.4723], ["C", "1c", "2/3", "1/3", 0.5834], ["C", "1c", "2/3", "1/3", 0.6945], ["C", "1c", "2/3", "1/3", 0.8426], ["C", "1c", "2/3", "1/3", 0.9167], ["C", "1c", "2/3", "1/3", 0.9908]], "relaxed_in": "r²SCAN", "before_relaxation": {"source": "a calculated one from the Materials Project", "space_group": "P3m1", "cell": {"a": 3.077, "c": 67.949}, "sites": [["Si", "1a", 0, 0, 0], ["Si", "1a", 0, 0, 0.0741], ["Si", "1a", 0, 0, 0.1482], ["Si", "1a", 0, 0, 0.2963], ["Si", "1a", 0, 0, 0.3704], ["Si", "1a", 0, 0, 0.5185], ["Si", "1a", 0, 0, 0.5926], ["Si", "1a", 0, 0, 0.7408], ["Si", "1a", 0, 0, 0.8519], ["Si", "1b", "1/3", "2/3", 0.0371], ["Si", "1b", "1/3", "2/3", 0.1852], ["Si", "1b", "1/3", "2/3", 0.2593], ["Si", "1b", "1/3", "2/3", 0.4074], ["Si", "1b", "1/3", "2/3", 0.4815], ["Si", "1b", "1/3", "2/3", 0.6296], ["Si", "1b", "1/3", "2/3", 0.7037], ["Si", "1b", "1/3", "2/3", 0.7778], ["Si", "1b", "1/3", "2/3", 0.926], ["Si", "1c", "2/3", "1/3", 0.1111], ["Si", "1c", "2/3", "1/3", 0.2222], ["Si", "1c", "2/3", "1/3", 0.3334], ["Si", "1c", "2/3", "1/3", 0.4445], ["Si", "1c", "2/3", "1/3", 0.5556], ["Si", "1c", "2/3", "1/3", 0.6667], ["Si", "1c", "2/3", "1/3", 0.8148], ["Si", "1c", "2/3", "1/3", 0.8889], ["Si", "1c", "2/3", "1/3", 0.963], ["C", "1a", 0, 0, 0.0278], ["C", "1a", 0, 0, 0.1019], ["C", "1a", 0, 0, 0.176], ["C", "1a", 0, 0, 0.3241], ["C", "1a", 0, 0, 0.3982], ["C", "1a", 0, 0, 0.5463], ["C", "1a", 0, 0, 0.6204], ["C", "1a", 0, 0, 0.7686], ["C", "1a", 0, 0, 0.8797], ["C", "1b", "1/3", "2/3", 0.0649], ["C", "1b", "1/3", "2/3", 0.213], ["C", "1b", "1/3", "2/3", 0.2871], ["C", "1b", "1/3", "2/3", 0.4352], ["C", "1b", "1/3", "2/3", 0.5093], ["C", "1b", "1/3", "2/3", 0.6574], ["C", "1b", "1/3", "2/3", 0.7315], ["C", "1b", "1/3", "2/3", 0.8056], ["C", "1b", "1/3", "2/3", 0.9538], ["C", "1c", "2/3", "1/3", 0.139], ["C", "1c", "2/3", "1/3", 0.2501], ["C", "1c", "2/3", "1/3", 0.3612], ["C", "1c", "2/3", "1/3", 0.4723], ["C", "1c", "2/3", "1/3", 0.5834], ["C", "1c", "2/3", "1/3", 0.6945], ["C", "1c", "2/3", "1/3", 0.8426], ["C", "1c", "2/3", "1/3", 0.9167], ["C", "1c", "2/3", "1/3", 0.9908]]}}, "values": {"formation_energy_eV_per_atom": -0.3, "energy_above_hull_meV_per_atom": 0, "cohesive_energy_eV_per_atom": 6.44, "band_gap_eV": 2.33, "gap_is_direct": false, "least_direct_gap_eV": 3.49, "density_g_per_cm3": 3.22, "volume_Å3_per_atom": 10.33, "magnetic_order": "none", "dimensions_of_bonding": 3, "is_polar": true, "nearest_neighbours_Å": {"Si–C": 1.88}, "neighbours": {"Si1, Si2, Si3, Si4, Si5, Si6, Si7, Si8, Si9, Si10, Si11, Si12, Si13, Si14, Si15, Si16, Si17, Si18, Si19, Si20, Si21, Si22, Si23, Si24, Si25, Si26 and Si27": "4 C at 1.88 to 1.89 Å [SiC₄ tetrahedron]", "C1, C2, C3, C4, C5, C6, C7, C8, C9, C10, C11, C12, C13, C14, C15, C16, C17, C18, C19, C20, C21, C22, C23, C24, C25, C26 and C27": "4 Si at 1.88 to 1.89 Å"}, "shortest_distances_of_other_pairs_Å": {"Si–Si": 3.08}, "lowest_mixture_of_other_formulas": [{"formula": "C", "share_of_atoms": 0.5}, {"formula": "Si", "share_of_atoms": 0.5}], "energy_above_that_mixture_meV_per_atom": -300}, "measured": ["Measured on SiC (6H, P63mc): band gap 3.03 eV (0 K, indirect).", "Measured on SiC (4H): band gap 3.2 eV (approximate value).", "Measured on SiC (4H, P63mc): band gap 3.3 eV (approximate).", "Measured on SiC (phase not stated): cohesive energy 283 kcal/mol (heat of vaporization).", "Measured on SiC (phase not stated): cohesive energy 283 kcal/mol, or 6.14 eV per atom (heat of vaporization).", "Measured on SiC (zinc blende, F-43m): cohesive energy 1185 kJ/mol.", "Measured on SiC (phase not stated): density 3.18 g/cm³ (fibre).", "Measured on SiC (phase not stated, 6-layer polytype): density 3.22 g/cm³ (ceramic, hot-pressed armor grade SiC-N, mixed 6H, 15R, 3C polytypes).", "Measured on SiC (alpha, P63mc): density 3.15 g/cm³ (single crystal).", "Measured on SiC (β, cubic, F-43m): formation enthalpy -65.3 kJ/mol (298 K).", "Measured on SiC (phase not stated): formation enthalpy -65.3 kJ/mol (298 K, marked uncertain).", "Measured on SiC (phase not stated): formation enthalpy -65.3 kJ/mol (298 K).", "Measured on SiC (cubic, F-43m): smallest direct gap 6.0 eV (300 K).", "Measured on SiC (3C, F-43m): smallest direct gap 6.0 eV (298 K).", "Measured on SiC (R3m): volume 10.36 Å³/atom (diffraction).", "Measured on SiC (R3m): volume 10.35 Å³/atom (diffraction).", "Measured on SiC (R3m): volume 10.33 Å³/atom (diffraction)."], "notes_on_the_results": {"notes": ["Another structure of this formula, a measured one (COD 9010158) in space group P6_3mc, is level with the crystal, and has nearly the same volume.", "Another structure of this formula is level with the crystal within the error of its estimate. The estimate rests on a stored DFT result in VASP's r²SCAN, shifted by a fit to the scale of our DFT code's r²SCAN. Only the shift depends on a structure that a learned potential relaxed.", "No moments survive from a start with parallel spins.", "The band gap is indirect, from Γ to L. The least direct gap lies at L."]}, "run_times": {"relaxation_and_ground_state": ["The learned potential PET-MAD, first guess at the structure, which DFT may not use (54 atoms): 20 s on 4 vCPUs (AMD EPYC).", "Our DFT code, r²SCAN single point, 2 runs (54 atoms): 17 s (144 k-points) and 21 s (64 k-points, spin-polarised) on 16 vCPUs (AMD EPYC).", "Our DFT code, r²SCAN relaxation (54 atoms, 64 k-points, 4 steps): 17 s on 16 vCPUs (AMD EPYC).", "Our DFT code, r²SCAN single point with band energies, 2 runs (54 atoms, 64 k-points): 19 s (bands at 38 k-points) and 22 s (bands at 33 k-points) on 16 vCPUs (AMD EPYC).", "Together these used 27 vCPU-minutes."]}}